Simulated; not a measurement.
{"formula": "BaAg2Sn2", "space_group": "I4/mmm", "property": "optical response and colour of a metal", "method": {"name": "r²SCAN", "program": "dft", "known_error": "In our tests on 21 metals, its reflectance near 633 nm missed the measured one by 4 percentage points in the median, but by 19 to 28 in copper, TiN and AuAl₂, and in an earlier test by 38 in VN."}, "notes": ["The spectrum is that of independent particles, without local fields or spin–orbit coupling. The free electrons' damping isn't calculated, but taken as 0.1 eV. The transitions between bands are smeared by 0.1 eV, and their lifetimes, which would smooth peaks and dips, are left out.", "A reflectance is a flat surface's at normal incidence, and the colour is that of its mirror reflection in daylight. They and ε are means over polarisations. The film is free-standing and has that mean ε, and the sunlight is AM1.5G. The sphere is far smaller than the wavelength, and a value for a range is a mean over photon energy. The dip is the lowest clear local minimum from 390 to 750 nm, and its place is only rough.", "r²SCAN puts the filled d bands of Ag too high, so any transitions from them begin too low, in a true metal by some tenths of an eV.", "The lowest plasmon is taken as the first energy at which ε₁ rises through zero with an ε₂ under 2, or under 5 if that zero is sharp. The strongest peak of energy loss can lie far higher. Over 8 eV ε₁ often grazes zero, so the plasmon can be many eV wide, and another zero could have counted. Its energy hasn't been tested against measurement.", "The remaining notes are on the crystal's structure and ground state.", "A crystal with this formula and space group has been made, but this one began from another, predicted structure, and needn't have the same arrangement of atoms."], "structure": {"cell": {"a": 4.812, "c": 11.756}, "sites": [["Ba", "2a", 0, 0, 0], ["Ag", "4e", 0, 0, 0.3813], ["Sn", "4d", 0, 0.5, 0.25]], "relaxed_in": "r²SCAN", "starting_structure": "a calculated one from the Alexandria database"}, "values": {"unscreened_plasma_energy_of_free_electrons_eV": 6.01, "least_unscreened_plasma_energy_over_polarisations_eV": 3.89, "polarisation_of_plasmon_and_onset": "across c", "lowest_plasmon_eV": 10.45, "interband_onset_eV": null, "reflectance_percent": {"450 nm": 40, "550 nm": 68, "633 nm": 73, "650 nm": 73}, "permittivity_at_633_nm": {"ε1": -10, "ε2": 11}, "dip_in_reflectance": {"wavelength_nm": 430, "reflectance_percent": 37}, "interband_ε2": {"0.5 eV": 30, "0.75 eV": 35, "1 eV": 26, "1.25 eV": 15, "1.5 eV": 11, "2 eV": 9.4, "3 eV": 7.9, "5 eV": 5.8}, "plasmonic_quality_−ε1/ε2_at_633_nm": 0.97, "colour_CIELAB": {"L*": 86, "a*": -3, "b*": 22, "C*": 23}, "sunlight_absorbed_by_an_opaque_piece_percent": 33, "daylight_through_a_10_nm_film_percent": 46, "width_of_hyperbolic_range_eV": 0.0, "absorption_of_a_small_sphere_in_water_um2_per_um3": {"400 to 700 nm": 29, "700 to 1350 nm": 4.5}, "mean_interband_ε2_from_800_to_2500_nm": 23}, "ground_state": {"method": "r²SCAN", "program": "dft", "energy_above_hull_meV_per_atom": 94, "magnetic_order": "none"}, "notes_on_the_results": {"notes": ["The free electrons' plasma energy is 6.01 eV (6.8 across c and 3.9 along c). The plasmon is given for light polarised across c, where the crystal conducts best. With the transitions between bands, the lowest plasmon lies at 10.45 eV, where that polarisation's ε₁ rises through zero and ε₂, with the free electrons' part, is 0.77.", "Up to 8 eV, the mean ε₂ of the transitions between bands has a local peak of 9.1 at 3.5 eV. For light polarised across c, the ε₂ of the transitions between bands is already over 1 at 0.3 eV, the lowest energy that is looked at, so no onset is given. A clear window, in which it stays under 1 just above the plasmon, is looked for only where the plasmon lies under 5 eV.", "At 633 nm, by axis, ε is −16 + 6.6i across c and 0.03 + 19i along c. Depending on the polarisation, it reflects 83% across c and 53% along c, a contrast of 31 points by the unrounded values.", "Between 0.5 and 5 eV, a small sphere of it in water absorbs with its most prominent peak at 2.65 eV, where its cross-section for each volume is 59 μm² per μm³ and ε is −3.9 + 3.6i for the polarisation that absorbs most. By 5 eV that cross-section has risen further, to 84. The sphere's plasmon needs ε₁ near −3.5 and a small ε₂.", "From 2.38 eV to 4.09 eV, ε₁ is negative for one polarisation and positive for another, and that is the widest of several such stretches. But to count as hyperbolic it has to be larger in size than ε₂ in both, and no such range is 0.05 eV wide. Within that stretch it comes nearest at 2.73 eV, where ε is −2.7 + 4.0i across c and 4.7 + 7.3i along c.", "The remaining notes are on the crystal's structure and ground state.", "The crystal lies 94 meV per atom above another structure of this formula, a measured one (COD 7209364) in space group I4/mmm too but with its atoms arranged differently."]}, "run_times": {"this_property": ["r²SCAN single point with independent-particle optics (5 atoms, 512 k-points, 82 bands, k·p interpolation between the k-points): 68 s on 4 vCPUs (Intel Xeon)."]}}